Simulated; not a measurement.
{"formula": "SrSe", "space_group": "Fm-3m", "property": "a first look at the mean thermal expansion and, from orthorhombic up, each axis's", "method": {"name": "quasi-harmonic phonons in a learned potential, starting from the crystal as relaxed in r²SCAN+rVV10", "program": "the learned potential PET-OMat", "settings": {"potential": "PET-OMat"}, "run_in": "PET-OMat", "by_quantity": ["bulk modulus: PET-OMat, Reuss's bound at 300 K, on a structure that the potential relaxed and DFT didn't", "Grüneisen parameter, linear thermal expansion: PET-OMat, quasi-harmonic to first order, on a structure that the potential relaxed and DFT didn't, at 300 K", "heat capacity: PET-OMat, quasi-harmonic to first order, at constant pressure, on a structure that the potential relaxed and DFT didn't, at 300 K", "mean linear thermal expansion: PET-OMat, quasi-harmonic to first order, on a structure that the potential relaxed and DFT didn't"], "in_general": "The potential, not DFT, relaxes the crystal, whose phonons are calculated with it pulled and pushed. Grüneisen's relation gives the expansion, at the volume of 0 K. A potential's phonons can change erratically with strain. Which axis expands most is often wrong. The potential gives the forces and stresses. Our own scripts relax the crystal and take its compliance and force constants by finite differences, phonopy interpolates those, and the scripts sum over the modes.", "caveats": ["This first-order formula was chosen here over the full quasi-harmonic one because it matched measured expansions better, and this crystal may have been among those compared."]}, "notes": ["Thermal expansion, quasi-harmonic to first order, in the learned potential PET-OMat, which learned PBE. The potential itself relaxed the crystal, to 31.30 Å³ per atom, and every value here is for that structure, which DFT didn't relax. The phonons are on a dense mesh, with the crystal pulled and pushed a little. It leaves out electrons, spins, defects, melting and other changes of phase, and any anharmonicity beyond the modes' shift with strain."], "structure": {"cell": {"a": 6.242}, "sites": [["Sr", "4a", 0, 0, 0], ["Se", "4b", 0.5, 0.5, 0.5]], "relaxed_in": "r²SCAN+rVV10", "starting_structure": "a measured one from the Crystallography Open Database"}, "values": {"mean_linear_thermal_expansion_at_300_K_by_a_learned_potential_in_10⁻⁶/K": 16.0, "mean_linear_thermal_expansion_from_300_to_1000_K_by_a_learned_potential_in_10⁻⁶/K": 16.3, "mean_Grüneisen_parameter_at_300_K_by_a_learned_potential": 1.5, "thermal_pressure_coefficient_at_300_K_by_a_learned_potential_in_MPa/K": 1.92, "Reuss_bulk_modulus_at_300_K_by_a_learned_potential_in_GPa": "38.7 (and 40.6 at 0 K without vibrations)", "heat_capacity_at_constant_pressure_at_300_K_by_a_learned_potential_in_J/(K·mol_of_atoms)": 24.8, "thermal_expansion_along_a_at_300_K_by_a_learned_potential_in_10⁻⁶/K": 16.0, "thermal_expansion_along_b_at_300_K_by_a_learned_potential_in_10⁻⁶/K": 16.0, "thermal_expansion_along_c_at_300_K_by_a_learned_potential_in_10⁻⁶/K": 16.0}, "notes_on_the_results": {"notes": ["At 300 K the mean linear coefficient is 16.0 × 10⁻⁶/K. The mean coefficient is 13.0 at 100 K, 15.5 at 200 K, 16.2 at 400 K, 16.3 at 500 K, 16.4 at 700 K and 16.4 at 1000 K, and averages 16.3 from 300 to 1000 K. The modes and the stiffness are kept as at 0 K, so a real crystal's coefficient usually rises further when hot.", "At 300 K the coefficient is the mean Grüneisen parameter, 1.50, times the heat capacity, 1.28 J/(K cm³), over three times the bulk modulus, 40.1 GPa by Reuss's bound, all at the volume that zero-point motion gives at 0 K. The first two multiply to the thermal pressure coefficient, by which the pressure rises at fixed volume: 1.92 MPa/K.", "The lowest third of the modes, at 75 cm⁻¹ on average and with 64% of their kinetic energy on Sr, have a Grüneisen parameter of 1.00, and add 3.6 × 10⁻⁶/K to the mean coefficient. For the middle third (115 cm⁻¹, 61% on Se) those are 1.69 and 6.0, and for the highest (143 cm⁻¹, 53% on Se) 1.82 and 6.4.", "Zero-point motion changes the static crystal's volume by +0.42%, and warming to 300 K by a further +1.11%. That takes the bulk modulus from the static crystal's 40.6 GPa to 38.7. The heat capacity at 300 K is 24.3 J/(K·mol of atoms) at constant volume, and 24.8 at constant pressure."]}, "run_times": {"this_calculation": ["The learned potential PET-OMat, relaxation (2 atoms): 9 s on 4 vCPUs (AMD EPYC).", "The learned potential PET-OMat, relaxation, and quasi-harmonic phonons in supercells (2-atom unit cell): 25 s on 4 vCPUs (AMD EPYC).", "Together these used 2.3 vCPU-minutes."]}}